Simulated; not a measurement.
{"step": "cyclo[CH(O)CHCHCHCHCH]* → C6H6* + O*", "abbreviations": {"C6H6": "benzene, C6H6"}, "face": "Mo(110)", "about": "Part of a network of reactions for the thermal atomic layer deposition of Mo on itself. The slab was cut from the crystal at rev-vdW-DF2's lattice (a = 3.149 Å), and is 6.7 Å thick, with its lowest 50% of atoms held. In rev-vdW-DF2's tests of this slab with Cl, CO and an adatom, a finer k-mesh than the energies' moved an energy of adsorption by up to 0.03 eV (1.5%), a wider cell (where the site was the same) by 0.02 eV (0.8%), and more held layers by 0.02 eV (0.9%), where the percentages are of those energies' mean size. ", "method": "Plane-wave PAW DFT in our DFT code. rev-vdW-DF2 made the structures and vibrations, from starts that learned potentials proposed, and r²SCAN+rVV10, optB88-vdW and RPBE are single points on those structures. optB88-vdW is close kin to rev-vdW-DF2, so their agreement shows little, and RPBE has no dispersion, so it binds large fragments too weakly. A star marks what is adsorbed. Each fragment is alone in its cell on a clean face, where a film that grows is crowded and rough. Energies are electronic, with no zero-point energy unless they say so. The slab is Mo64, with its lowest 32 atoms held, in a cell of 1.12 nm² by 22.5 Å, with a dipole correction. Its k-mesh is 2×2 shifted for structures and 3×3 for energies, which are extrapolated from a Gaussian smearing of 0.2 eV. Each energy had a search for lower electronic states. rev-vdW-DF2's also tested for a magnet, and the other methods have spin only where it found one. Wavenumbers are with the slab held still, so by the reduced mass the stretch of a bond to one of its atoms is too low, by up to about half where that atom is much the lighter. Reactants and products are each at their lowest found, and apart, from runs that aren't among those timed here. Atoms count as bonded within 1.22 times the sum of their covalent radii plus 0.1 Å, and hollows of different stacking aren't told apart.", "search": "The learned potential PET-MAD began 18 scans and 40 guesses with the bonds half made, and refined the lowest, which it also tried at 24 other places. Another learned potential climbed from 32 copies of the lowest tops. DFT tried 3 of the lowest paths, and a lower one may exist. Moves between sites and conformers are taken to be faster than the step. One calculator jumped between all these structures, which is the likely cause of any warning on its trajectory's energy.", "known_errors": ["Against 15 barriers of small molecules on Ru, Rh, Ir and NiAl, derived from measurements (three are those of functionals that match molecular beams, one of them RPBE), the mean absolute error was 0.41 eV (46% of the mean size) in rev-vdW-DF2, 0.50 (55%) in r²SCAN+rVV10, 0.35 (39%) in optB88-vdW and 0.16 (18%) in RPBE. On average rev-vdW-DF2 put the 7 from the gas 0.56 eV (77%) too low, the 5 splittings on the surface 0.29 eV (31%) too low and the 3 recombinations 0.28 eV (22%) too high. In rev-vdW-DF2, 29 differences between them of over 0.2 eV (0.87 on average) were 58% off, and 86% had the right sign. So rev-vdW-DF2 missed our pass mark (0.2 eV and 25%, with differences under 50% off and 85% right in sign). RPBE met it. Trends between faces are barely tested. No measured case had a halogen, a precursor or a large ligand, or was on Mo or a silicide.", "A random 162 steps were searched again on PET-MAD alone, about three times as hard and from another seed. In rev-vdW-DF2 its top was over 0.1 eV lower (about 14% of a typical barrier) in 24, and that much higher in 11. Only 10 of the lower ones were converged saddles that lead to the products, and those were at most 0.5 eV lower.", "As a test of the program alone, VASP made r²SCAN+rVV10 single points on the same structures for 1099 steps of smaller fragments without spin. Its barriers differed from our DFT code's by a mean 0.004 eV (0.6% of their mean size), and by at most 0.03."], "outcome": "The top is a saddle that was converged on DFT's forces, with a negative curvature along its mode. DFT relaxations from its two sides gave the structures before and after it. Those could stop at 0.05 eV/Å, so either may be a shelf and no true minimum.", "top_above_the_reactants_eV": {"rev-vdW-DF2": 0.19, "r²SCAN+rVV10": 0.19, "optB88-vdW": 0.19, "RPBE": 0.26, "range": "0.07 eV, 34% of their mean size (0.00 eV without RPBE)"}, "reaction_energy_eV": {"rev-vdW-DF2": -1.86, "r²SCAN+rVV10": -1.95, "optB88-vdW": -1.91, "RPBE": -1.94, "range": "0.09 eV, 5% of their mean size (0.09 eV without RPBE)", "signs": "agree"}, "rates": {"about": "By transition-state theory, at kT/h over the highest in free energy of the top and the two sides, with no tunnelling, diffusion or count of equivalent paths. Where two fragments meet, a constant is per site, and is to be multiplied by both coverages. The adsorbate's atoms vibrate harmonically on a rigid slab, with imaginary modes and those under 50 cm⁻¹ raised to that, which understates the entropy of what is loosely bound.", "°C": [200, 300, 400], "forward": {"rev-vdW-DF2_zero_point_change_to_the_top_eV": -0.05, "rev-vdW-DF2_prefactor_over_the_top_at_300_°C_per_s": "8.7e+12", "log10_rate_constant_per_s": {"rev-vdW-DF2": [11.5, 11.8, 12.0], "r²SCAN+rVV10": [11.4, 11.7, 11.9], "optB88-vdW": [11.5, 11.8, 12.0], "RPBE": [10.7, 11.1, 11.4], "range": [0.8, 0.7, 0.6], "range_without_RPBE": [0.1, 0.1, 0.1]}}, "backward": {"rev-vdW-DF2_zero_point_change_to_the_top_eV": -0.02, "rev-vdW-DF2_prefactor_over_the_top_at_300_°C_per_s": "2.2e+12", "log10_rate_constant_per_s": {"rev-vdW-DF2": [-9.3, -5.5, -2.8], "r²SCAN+rVV10": [-10.2, -6.3, -3.5], "optB88-vdW": [-9.8, -5.9, -3.2], "RPBE": [-10.9, -6.8, -4.0], "range": [1.6, 1.3, 1.2], "range_without_RPBE": [0.9, 0.8, 0.7]}}}, "in_rev-vdW-DF2": {"apart": {"cyclo[CH(O)CHCHCHCHCH]*": "O to 2 Mo; C to 2 Mo (×3); C to 1 Mo (×2)", "C6H6*": "C to 2 Mo (×2); C to 1 Mo (×3); C to 3 Mo", "O*": "O to 3 Mo"}, "along_the_path": {"before": {"eV_against_the_top_on_the_structures_mesh": -0.06, "parting_O1–C2_Å": 1.5, "bonded": "O to 3 Mo; C to 1 Mo (×2); C to 2 Mo (×4)"}, "top": {"eV_against_the_top_on_the_structures_mesh": 0.0, "parting_O1–C2_Å": 1.7, "bonded": "O to 3 Mo; C to 1 Mo (×2); C to 2 Mo (×4)"}, "after": {"eV_against_the_top_on_the_structures_mesh": -1.82, "parting_O1–C2_Å": 2.75, "bonded": "O to 3 Mo; C to 1 Mo (×4); C to 2 Mo (×2)"}}, "at_the_top": {"bonds_to_the_slab_Å": {"O1–Mo(s)": [2.08, 2.15, 2.21], "C2–Mo(s)": [2.4], "C4–Mo(s)": [2.31, 2.59], "C6–Mo(s)": [2.2], "C8–Mo(s)": [2.48, 2.53], "C10–Mo(s)": [2.38, 2.66], "C12–Mo(s)": [2.37, 2.48]}, "own_bonds_Å": {"O1–C2": 1.7, "C2–C4": 1.5, "C4–C6": 1.49, "C6–C8": 1.45, "C8–C10": 1.46, "C2–C12": 1.49, "C10–C12": 1.48}, "bader_charge_e": -1.82, "bader_charges_e": {"O1": -1.02, "C2": 0.18, "C4": -0.29, "C6": -0.2, "C8": -0.2, "C10": -0.21, "C12": -0.29}, "work_function_eV": {"clean": 4.84, "with_it": 4.04}, "d_band_centre_of_the_bonded_atoms_when_clean_eV": -0.21, "largest_move_of_a_slab_atom_Å": 0.15, "wavenumbers_cm-1": "385i 130 154 191 233 293 335 348 421 445 491 507 524 564 689 746 769 824 837 885 892 903 1005 1044 1067 1104 1113 1184 1232 1292 1301 1321 1341 2796 2937 2946 3037 3041 3060", "structure_Å": "O1 0.00 0.00 1.35; C2 1.17 0.69 2.38; H3 0.70 0.36 3.31; C4 2.46 0.03 1.97; H5 2.51 -1.03 2.30; C6 3.71 0.79 2.24; H7 4.47 0.33 2.87; C8 3.65 2.24 2.19; H9 4.48 2.77 2.67; C10 2.37 2.95 2.14; H11 2.33 3.88 2.71; C12 1.13 2.15 2.08; H13 0.24 2.64 2.50; Mo(s) -0.20 -1.71 0.07; Mo(s) -1.27 0.96 0.00; Mo(s) 1.54 0.85 0.01; Mo(s) 2.60 -1.70 0.05; Mo(s) 4.34 0.93 0.14; Mo(s) 3.37 3.43 0.03; Mo(s) 0.70 3.43 0.13"}}, "run_times": ["a search for a fragment's poses with the learned potential PET-MAD (77 atoms): 458 s on 16 vCPUs (AMD EPYC).", "a search for a step's saddles with the learned potential PET-MAD (77 atoms): 546 s on 16 vCPUs (AMD EPYC).", "rev-vdW-DF2 search for a saddle and its ends in our DFT code, with the learned potential PET-MAD choosing the steps, 2 runs (77 atoms): 515 to 895 s each on 16 vCPUs (AMD EPYC).", "rev-vdW-DF2 relaxation of a slab in our DFT code (64 atoms): 29 s on 16 vCPUs (AMD EPYC).", "rev-vdW-DF2 single point on a slab in our DFT code, with a search for lower electronic states, 3 runs (64 to 77 atoms): 19 to 350 s each on 16 vCPUs (AMD EPYC).", "r²SCAN+rVV10 single point on a slab in our DFT code, with a search for lower electronic states, 2 runs (64 to 77 atoms): 123 to 204 s each on 16 vCPUs (AMD EPYC).", "optB88-vdW single point on a slab in our DFT code, with a search for lower electronic states, 2 runs (64 to 77 atoms): 37 to 53 s each on 16 vCPUs (AMD EPYC).", "RPBE single point on a slab in our DFT code, with a search for lower electronic states, 2 runs (64 to 77 atoms): 32 to 51 s each on 16 vCPUs (AMD EPYC).", "searches for saddles and their ends with a learned potential, and not DFT (77 atoms): 11 s on one shared H100.", "rev-vdW-DF2 force constants of an adsorbate by finite differences in our DFT code, 3 runs (77 atoms): 500 to 557 s each on 16 vCPUs (AMD EPYC)."]}